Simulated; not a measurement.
{"material": "amorphous SiO₂/largely crystalline HfO₂ with an oxide layer of 75% Sn and 25% Y", "family": "dipole layers between amorphous silica and largely crystalline hafnia", "design": {"dopant": "Sn", "codopant": "Y", "share": 25}, "added_cations_1e14_per_cm2": {"Sn": 5.44, "Y": 1.81}, "method": "Learned potentials made this structure. NEP89 quenched the two films, and PET-MAD relaxed them, and then, with every mass set to 25 u, melted the middle of the stack at 5000 K, held it at 3200 K for 4.5 ps, cooled it to 1400 K in 9 ps and then to 100 K, and relaxed it. r²SCAN at 500 eV (PAW, Γ point, dipole correction) then relaxed it for up to 12 steps, towards 0.12 eV/Å. Atoms tagged 0 stayed where the potentials put them, and those tagged 2 moved as one body. The undoped stacks' and crystalline oxides' values were calculated beforehand in the DFT code, with the same PAW files. A threshold shift is the vacuum step of a blank, which is the same stack with a layer of HfO₂, less this stack's.", "check_against_measurements": "This method missed its check: for six elements, differences between mean shifts were 0.32 V off, where 0.25 was allowed and predicting no change gives 0.44. That supports a large change's direction, and not its size. The other quantities are unchecked. No measured shift was compared for Sn. Measured with Y alone, in other stacks: −0.14 V for 0.1 nm of its oxide, and −0.22 V for 0.7 nm (Zheng et al., IEEE Transactions on Electron Devices, 2022).", "limits": "There is no silicon channel, gate metal or fixed charge, and the layer was put at the interface by hand. The potentials have no explicit long-range electrostatics. PET-MAD's energies favour large dipoles more than r²SCAN's do, so it probably exaggerates differences between layers. The slab's free faces can set its gap. The melt's height is fixed by an assumed volume for each oxide, which the added thickness mostly repeats.", "note": "This is one small glass. Its step scatters from glass to glass by 0.6 to 1.2 V, depending on the layer, so only the mean of many is a prediction. A state's shares are as the DFT code divides it among the atoms, and another division would give other shares.", "zero_of_the_shifts": "The blank only adds HfO₂ to HfO₂, which should shift nothing, yet its vacuum step lies 0.26 ± 0.05 V from that of the stack with no layer, for an unknown cause. So the zero of these shifts is unsure by about that much, and those from the blank were mostly more negative than the measured ones. This layer's mean shift is negative from the blank and positive from the stack with no layer, so the calculation doesn't show which way it moves a threshold.", "threshold_shift_of_all_cells_V": {"mean": -0.056, "standard_error": 0.067, "cells": 123, "mean_from_the_stack_with_no_layer": 0.187}, "r2SCAN": {"vacuum_step_hafnia_less_silica_eV": -1.956, "slab_gap_eV": 2.494, "highest_filled_state_shares": {"O": 0.96, "Si": 0.03, "Hf": 0.01, "Sn": 0.0, "Y": 0.0}, "lowest_empty_state_shares": {"O": 0.57, "Si": 0.01, "Hf": 0.04, "Sn": 0.37, "Y": 0.01}, "threshold_shift_V": 0.538, "largest_force_left_eV_per_angstrom": 0.109, "dopants": {"Sn": {"effective_coordination_number": 4.64, "oxygen_bond_angstrom": 2.023, "share_of_its_oxygens_on_Si": 0.3, "share_of_its_oxygens_on_Hf": 0.52}, "Y": {"effective_coordination_number": 6.36, "oxygen_bond_angstrom": 2.302, "share_of_its_oxygens_on_Si": 0.14, "share_of_its_oxygens_on_Hf": 0.64}}, "Si_O_Si_bridges": 43, "oxygens_on_one_Si": 10, "O_O_bonds": 0}, "structure_from_the_learned_potentials": {"cell_angstrom": [10.5, 10.5, 30.0], "elements": "O O O O O O Si O O O O O Si Si O O Si O O Si O O Si Si O O O Si O Si Si O O O O O Si O O O Si O O Si Si Si O Si Si Si Si Si O O Si Si O O O O O Si O O Si O O O O O O O Hf O Hf Hf O Hf Hf Hf O Hf O O O O O O O Hf Hf O Hf Hf O O O O Hf O O O Hf O O O O Hf O O O O O Hf O O O Hf Hf Hf O Hf O O O Hf Hf O O O O O O O O O O Hf Hf O O O Hf O O Sn Sn O O Sn O O Y Sn O O Y O O O O O O Sn O O Sn", "tags": "11011101000011110100001111110101011001101010001011111001111110011000000121112121222212212121211121221121211211122111211112222122112212222121112211111111111111111111111", "positions_angstrom": [[8.276, 4.579, 11.342], [1.624, 10.172, 13.002], [5.738, 10.232, 6.608], [6.382, 8.19, 13.554], [2.163, 2.211, 12.415], [4.34, 1.431, 11.121], [6.43, 6.566, 7.836], [10.358, 6.127, 11.996], [1.25, 0.537, 7.721], [0.655, 1.933, 5.601], [3.642, 8.702, 7.046], [6.142, 5.999, 9.358], [3.778, 2.134, 12.498], [5.139, 6.855, 10.312], [10.078, 1.19, 9.356], [7.561, 9.842, 11.832], [0.728, 7.141, 8.237], [2.274, 1.903, 9.694], [9.621, 7.134, 5.69], [8.644, 1.46, 8.575], [10.139, 5.967, 7.994], [3.02, 0.403, 5.928], [3.542, 5.052, 12.32], [7.941, 0.601, 12.771], [2.118, 7.8, 11.984], [7.971, 2.053, 12.073], [10.226, 8.644, 12.259], [1.191, 3.517, 12.181], [0.461, 9.756, 5.495], [6.956, 8.334, 12.059], [0.999, 1.764, 8.758], [4.573, 5.933, 11.48], [2.16, 6.698, 7.585], [0.726, 7.423, 9.851], [4.346, 3.653, 12.7], [4.944, 6.432, 7.122], [1.363, 0.512, 6.104], [8.106, 2.627, 9.59], [7.095, 7.087, 18.881], [7.773, 0.113, 8.349], [3.41, 0.75, 9.942], [8.379, 9.39, 6.179], [8.462, 5.425, 13.821], [7.14, 9.61, 7.236], [4.124, 10.233, 6.985], [3.674, 7.267, 7.757], [4.162, 9.502, 12.674], [10.28, 2.947, 6.585], [0.598, 7.478, 11.468], [0.218, 10.378, 16.291], [0.108, 9.78, 13.371], [8.734, 3.061, 11.049], [10.374, 3.093, 11.295], [0.056, 8.493, 7.642], [9.87, 8.713, 6.189], [2.696, 9.334, 12.096], [9.47, 0.432, 13.303], [2.215, 4.61, 11.459], [3.141, 5.738, 13.72], [0.844, 4.096, 13.632], [6.414, 3.461, 15.455], [9.252, 5.818, 6.638], [8.962, 2.128, 7.123], [5.863, 8.164, 10.885], [8.773, 5.797, 12.283], [9.746, 4.379, 5.994], [3.961, 7.389, 9.352], [6.796, 8.162, 7.899], [7.65, 5.815, 7.044], [4.055, 0.388, 8.479], [0.745, 3.134, 7.901], [2.715, 9.936, 10.57], [5.177, 6.638, 22.975], [8.043, 6.236, 16.757], [5.166, 0.562, 18.948], [8.678, 5.662, 19.137], [5.176, 2.754, 24.448], [3.526, 8.341, 20.404], [3.426, 4.05, 24.078], [1.778, 0.282, 19.102], [1.677, 2.755, 24.45], [6.928, 9.301, 24.076], [10.427, 0.271, 22.689], [6.927, 2.8, 22.494], [6.94, 9.616, 18.569], [5.179, 8.006, 24.446], [5.176, 10.446, 24.5], [10.43, 9.863, 19.228], [3.425, 2.799, 22.493], [1.838, 5.134, 15.077], [3.427, 9.3, 24.076], [2.038, 6.633, 16.448], [6.924, 4.05, 24.078], [1.617, 5.7, 19.168], [1.603, 4.229, 20.637], [1.847, 9.423, 20.59], [3.427, 0.272, 22.686], [5.019, 7.169, 17.086], [8.675, 6.636, 22.976], [10.43, 8.051, 22.489], [1.637, 6.89, 20.857], [7.035, 1.649, 18.758], [10.427, 9.298, 24.077], [1.617, 1.642, 20.814], [3.428, 5.523, 22.689], [8.633, 2.906, 16.506], [5.245, 1.644, 20.707], [1.676, 6.636, 22.973], [8.552, 9.413, 20.648], [10.453, 4.372, 18.632], [7.03, 4.472, 18.758], [8.677, 8.005, 24.447], [8.676, 10.447, 24.505], [6.933, 3.089, 20.292], [1.423, 9.749, 17.221], [5.155, 6.964, 20.778], [10.428, 2.798, 22.496], [10.465, 3.022, 20.402], [8.672, 0.293, 19.15], [3.396, 3.109, 20.341], [3.232, 4.486, 18.772], [5.178, 1.387, 22.975], [3.428, 8.05, 22.491], [1.676, 5.196, 24.501], [5.176, 5.196, 24.502], [6.859, 8.362, 20.432], [1.677, 1.386, 22.977], [8.678, 2.756, 24.45], [10.39, 6.935, 18.907], [5.163, 4.115, 20.521], [8.673, 5.196, 24.504], [6.925, 5.522, 22.688], [2.939, 3.692, 15.875], [6.93, 8.051, 22.49], [1.676, 8.005, 24.445], [6.929, 0.274, 22.688], [1.678, 10.446, 24.503], [10.425, 8.27, 20.431], [10.426, 4.05, 24.08], [3.11, 7.137, 18.824], [0.131, 1.809, 18.68], [8.674, 6.874, 20.838], [8.679, 1.388, 22.979], [10.424, 5.523, 22.69], [8.759, 1.635, 20.747], [0.054, 2.967, 16.989], [6.85, 7.909, 17.019], [7.992, 7.122, 11.826], [4.274, 1.442, 13.933], [4.566, 2.696, 15.494], [3.376, 1.655, 18.91], [6.859, 0.639, 14.01], [5.113, 5.661, 18.897], [3.156, 8.208, 16.959], [0.087, 9.417, 14.975], [3.71, 9.32, 15.465], [7.306, 1.161, 16.185], [3.592, 9.621, 18.569], [6.648, 9.476, 15.9], [5.199, 9.547, 20.486], [5.173, 1.311, 16.817], [0.713, 1.413, 15.946], [10.443, 4.676, 15.969], [5.258, 9.647, 14.311], [9.206, 0.072, 17.014], [8.747, 4.188, 20.568], [8.199, 4.636, 15.562]]}, "structure_after_r2SCAN": {"cell_angstrom": [10.5, 10.5, 30.0], "elements": "O O O O O O Si O O O O O Si Si O O Si O O Si O O Si Si O O O Si O Si Si O O O O O Si O O O Si O O Si Si Si O Si Si Si Si Si O O Si Si O O O O O Si O O Si O O O O O O O Hf O Hf Hf O Hf Hf Hf O Hf O O O O O O O Hf Hf O Hf Hf O O O O Hf O O O Hf O O O O Hf O O O O O Hf O O O Hf Hf Hf O Hf O O O Hf Hf O O O O O O O O O O Hf Hf O O O Hf O O Sn Sn O O Sn O O Y Sn O O Y O O O O O O Sn O O Sn", "tags": "11011101000011110100001111110101011001101010001011111001111110011000000121112121222212212121211121221121211211122111211112222122112212222121112211111111111111111111111", "positions_angstrom": [[8.327, 4.531, 11.348], [1.69, 10.095, 13.015], [5.738, 10.232, 6.608], [6.492, 8.132, 13.486], [2.215, 2.144, 12.397], [4.375, 1.384, 11.084], [6.43, 6.566, 7.836], [10.423, 6.076, 11.979], [1.25, 0.537, 7.721], [0.655, 1.933, 5.601], [3.642, 8.702, 7.046], [6.142, 5.999, 9.358], [3.83, 2.071, 12.463], [5.141, 6.849, 10.302], [10.078, 1.184, 9.348], [7.642, 9.8, 11.757], [0.728, 7.141, 8.237], [2.269, 1.88, 9.703], [9.621, 7.134, 5.69], [8.644, 1.46, 8.575], [10.139, 5.967, 7.994], [3.02, 0.403, 5.928], [3.589, 4.989, 12.29], [8.013, 0.536, 12.727], [2.174, 7.736, 11.964], [8.041, 2.006, 12.075], [10.28, 8.603, 12.198], [1.243, 3.443, 12.135], [0.461, 9.756, 5.495], [7.038, 8.293, 11.983], [0.999, 1.764, 8.758], [4.6, 5.906, 11.469], [2.16, 6.698, 7.585], [0.757, 7.403, 9.839], [4.4, 3.592, 12.668], [4.944, 6.432, 7.122], [1.363, 0.512, 6.104], [8.105, 2.614, 9.596], [7.181, 6.854, 18.796], [7.773, 0.113, 8.349], [3.406, 0.723, 9.931], [8.379, 9.39, 6.179], [8.511, 5.448, 13.8], [7.14, 9.61, 7.236], [4.124, 10.233, 6.985], [3.674, 7.267, 7.757], [4.222, 9.429, 12.624], [10.28, 2.947, 6.585], [0.654, 7.428, 11.445], [0.28, 10.226, 16.198], [0.163, 9.705, 13.327], [8.778, 3.02, 11.037], [10.422, 3.042, 11.252], [0.056, 8.493, 7.642], [9.87, 8.713, 6.189], [2.745, 9.273, 12.074], [9.534, 0.368, 13.279], [2.274, 4.533, 11.422], [3.178, 5.654, 13.699], [0.88, 4.021, 13.582], [6.5, 3.388, 15.383], [9.252, 5.818, 6.638], [8.962, 2.128, 7.123], [5.896, 8.145, 10.858], [8.834, 5.77, 12.247], [9.746, 4.379, 5.994], [3.961, 7.389, 9.352], [6.796, 8.162, 7.899], [7.65, 5.815, 7.044], [4.055, 0.388, 8.479], [0.745, 3.134, 7.901], [2.719, 9.905, 10.563], [5.28, 6.393, 22.873], [8.15, 6.089, 16.68], [5.259, 0.346, 18.845], [8.775, 5.445, 19.038], [5.279, 2.509, 24.346], [3.631, 8.107, 20.313], [3.529, 3.805, 23.976], [1.869, 0.056, 18.997], [1.78, 2.509, 24.349], [7.031, 9.056, 23.974], [10.53, 0.026, 22.588], [7.029, 2.555, 22.392], [7.05, 9.371, 18.48], [5.282, 7.761, 24.344], [5.279, 10.201, 24.398], [10.526, 9.625, 19.136], [3.528, 2.554, 22.391], [1.9, 4.988, 15.034], [3.53, 9.055, 23.974], [2.096, 6.463, 16.434], [7.027, 3.805, 23.976], [1.729, 5.48, 19.061], [1.703, 4.003, 20.535], [1.954, 9.19, 20.479], [3.53, 0.027, 22.584], [5.131, 6.963, 16.984], [8.778, 6.391, 22.874], [10.533, 7.805, 22.388], [1.746, 6.656, 20.756], [7.134, 1.414, 18.654], [10.53, 9.053, 23.975], [1.708, 1.408, 20.714], [3.531, 5.278, 22.587], [8.714, 2.763, 16.406], [5.351, 1.409, 20.604], [1.779, 6.391, 22.872], [8.648, 9.179, 20.561], [10.555, 4.145, 18.539], [7.134, 4.237, 18.657], [8.78, 7.76, 24.345], [8.779, 10.202, 24.403], [7.041, 2.86, 20.185], [1.501, 9.624, 17.113], [5.26, 6.731, 20.688], [10.53, 2.553, 22.394], [10.569, 2.793, 20.302], [8.773, 0.054, 19.065], [3.495, 2.885, 20.244], [3.339, 4.251, 18.675], [5.281, 1.142, 22.873], [3.531, 7.804, 22.389], [1.779, 4.951, 24.399], [5.279, 4.951, 24.401], [6.956, 8.126, 20.345], [1.78, 1.141, 22.876], [8.781, 2.51, 24.349], [10.492, 6.708, 18.816], [5.269, 3.882, 20.418], [8.776, 4.951, 24.402], [7.028, 5.277, 22.586], [3.018, 3.544, 15.808], [7.033, 7.806, 22.388], [1.779, 7.759, 24.343], [7.032, 0.029, 22.586], [1.78, 10.2, 24.401], [10.527, 8.04, 20.335], [10.529, 3.805, 23.978], [3.24, 6.9, 18.741], [0.243, 1.596, 18.568], [8.772, 6.639, 20.74], [8.782, 1.142, 22.877], [10.527, 5.277, 22.588], [8.866, 1.405, 20.645], [0.132, 2.787, 16.891], [6.942, 7.744, 16.952], [8.068, 7.083, 11.73], [4.347, 1.358, 13.874], [4.673, 2.601, 15.406], [3.478, 1.419, 18.827], [6.924, 0.538, 13.964], [5.222, 5.43, 18.799], [3.29, 7.996, 16.868], [0.101, 9.251, 14.903], [3.783, 9.121, 15.374], [7.398, 1.02, 16.124], [3.69, 9.389, 18.45], [6.685, 9.331, 15.867], [5.297, 9.32, 20.372], [5.262, 1.193, 16.714], [0.733, 1.259, 15.799], [10.5, 4.528, 15.915], [5.33, 9.538, 14.249], [9.282, -0.099, 16.941], [8.851, 3.962, 20.466], [8.313, 4.507, 15.469]]}, "run_times": ["melt and quench of 2 cells with the learned potential PET-MAD, 64 runs (167 atoms): 2,192 to 5,399 s each on 4 vCPUs (AMD EPYC, Intel Xeon).", "r²SCAN relaxation, 127 runs (167 atoms): 117 to 1,279 s each on 16 vCPUs (AMD EPYC, Intel Xeon).", "HSE06 single point, 4 runs (167 atoms): 496 to 995 s each on 16 vCPUs (AMD EPYC, Intel Xeon)."]}